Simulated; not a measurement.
{"formula": "RbPbRhCl6", "space_group": "P312", "property": "effective masses", "method": {"name": "r²SCAN+rVV10 without spin–orbit coupling or phonons, as the bare bands' conductivity masses, averaged over each edge's carriers at 300 K", "program": "The DFT code and BoltzTraP2 26.3.1"}, "notes": ["A carrier's mass is the harmonic mean over directions.", "The distance to the next band is the least at one k-point, among the states within 0.1 eV of the edge.", "A density-of-states mass gives the effective density of states at 300 K, and can lie under the conductivity mass where a band isn't parabolic.", "Spin–orbit coupling on its heavy atoms can change the masses markedly.", "The remaining notes are on the crystal's structure and ground state.", "In our tests on compounds of Rh, Ir, Pd, Pt or Au with oxygen or a halogen, the gap in r²SCAN+rVV10 was typically 30 to 50% narrower than HSE06's, which may itself be too wide."], "caution": "Some of these results are doubtful; see the notes after them.", "structure": {"cell": {"a": 6.936, "c": 6.703}, "sites": [["Rb", "1a", 0, 0, 0], ["Pb", "1d", "1/3", "2/3", 0.5], ["Rh", "1f", "2/3", "1/3", 0.5], ["Cl", "6l", 0.395, 0.0575, 0.7081]], "relaxed_in": "r²SCAN+rVV10", "starting_structure": "a calculated one from the Alexandria database"}, "values": {"electron_mass_mₑ": 4.5, "electron_masses_by_direction_mₑ": {"in the ab plane": 5.4, "along c": 3.3}, "electron_density_of_states_mass_mₑ": 9.3, "effective_density_of_conduction_states_at_300_K_per_cm3": 7.1e+20, "conduction_bottom_at": "L", "distance_to_the_next_conduction_band_eV": 0.07, "hole_mass_mₑ": 5.0, "hole_masses_by_direction_mₑ": {"in the ab plane": 6.9, "along c": 3.2}, "hole_density_of_states_mass_mₑ": 4.5, "effective_density_of_valence_states_at_300_K_per_cm3": 2.4e+20, "valence_top_at": "A", "distance_to_the_next_valence_band_eV": 0.4}, "ground_state": {"method": "r²SCAN+rVV10", "program": "dft", "energy_above_hull_meV_per_atom": 88, "magnetic_order": "none"}, "notes_on_the_results": {"on_the_method": {"known_error": "We have no test on bands as narrow as its electrons' and holes', whose masses depend strongly on the functional, and whose real carriers often hop as small polarons."}}, "run_times": {"this_property": ["r²SCAN+rVV10 single point with band energies (9 atoms, 4×4×4 k-mesh, bands at 34 k-points): 22 s on 4 vCPUs (Intel Xeon).", "r²SCAN+rVV10 single point with band energies, 3 runs (9 atoms, 4×4×4 k-mesh): from 7 s (bands at 187 k-points) to 26 s (bands at 320 k-points) on 16 vCPUs, summing to 46 s.", "BoltzTraP2, band interpolation and Boltzmann transport (9 atoms, 4 bands, 181 irreducible k-points): 3 s on 4 vCPUs (AMD EPYC).", "Together these used 14 vCPU-minutes."]}}